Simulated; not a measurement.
{"formula": "MgHgO2", "space_group": "R-3m", "property": "point defect", "of": {"defect": "La on Hg's site"}, "method": {"name": "r²SCAN supercell at one k-point, searched from several starting structures in PBEsol, corrected for its size, and set against HSE06's band edges", "program": "VASP 6.6.1, with our DFT code for the band edges and the permittivity, and pydefect 0.10.1 for the correction", "known_error": "Twenty donors' levels were 0.15 eV from measured ones on average, but the seven deeper than 0.1 eV were 0.4 off and the worst 1.4; formation energies were 0.5 eV off for Schottky and Frenkel pairs, nearly all in halides, and a like calculation of neutral oxygen vacancies was 0.8 eV off."}, "notes": ["Charges from +2 to −1 were calculated, in a supercell of 64 atoms whose images lie 9.5 Å apart. There, at one mean-value k-point, away from Γ, VASP relaxed 13 defect structures with PBEsol, and then, with r²SCAN, the best at each charge that the defect held. A relaxation stops, often at its first step in the second functional, once it is predicted to gain under 4 meV more in the first or 8 meV in the second, and that gain is counted. One that runs out of steps may have up to 50 meV left. The size correction (after Kumagai and Oba) uses a static permittivity of 7.3 to 9.9 by axis.", "The remaining notes are on the crystal's structure and ground state.", "The gap in r²SCAN is typically 20 to 30% too narrow, by our tests.", "With spin–orbit coupling a gap in r²SCAN is usually too narrow, so it needn't be nearer the real one than the gap without."], "caution": "Some of these results are doubtful; see the notes after them.", "values": {"host_band_gap_eV": 3.21, "stable_charges": [2, 1, 0], "further_charges_may_be_stable": true, "transition_levels": [{"charges": "+2/+1", "above_valence_band_eV": 0.23, "below_conduction_band_eV": 2.98}, {"charges": "+1/0", "above_valence_band_eV": null, "below_conduction_band_eV": null}], "formation_energy_with_fermi_level_at_valence_band_top_eV": {"+2": 2.35, "+1": 2.58, "0": null}, "formation_energy_with_fermi_level_in_mid_gap_eV": 4.18, "growth_for_these_energies": {"chemical_potentials_from_elements_at_0_K_eV": {"La": -8.25, "Hg": 0.0}, "in_equilibrium_with": ["elemental Hg", "solid MgO from the Materials Project", "solid La₂HgO₄ from the Materials Project"]}, "unpaired_electrons": {"+2": 1, "+1": 0, "0": 1}}, "structure": {"cell": {"a": 3.199, "c": 18.042}, "sites": [["Mg", "3a", 0, 0, 0], ["Hg", "3b", 0, 0, 0.5], ["O", "6c", 0, 0, 0.3905]], "relaxed_in": "r²SCAN", "starting_structure": "a calculated one, made by putting other elements into a structure from the Materials Project or the Crystallography Open Database and relaxing it with the learned potential PET-OMat"}, "ground_state": {"method": "r²SCAN", "program": "our DFT code", "energy_above_hull_meV_per_atom": 0, "magnetic_order": "none"}, "notes_on_the_results": {"notes": ["Aligned by the mean electrostatic potential, HSE06's valence-band top lies 0.79 eV below r²SCAN's, and its conduction-band bottom 0.02 eV above r²SCAN's, whose gap is 2.40 eV with the supercell's settings. These values leave out spin–orbit coupling, which narrows the ground state's gap by 0.13 eV. Unless it is said below, a deep level stays put while those edges move, so its depth changes by that edge's shift.", "It isn't known whether the defect can turn negative.", "At a charge of +1, it has 2 O at 2.09 Å, where Hg had 2 O at 1.98 Å, and lies 0.5 Å off the site. At a charge of +2, with one unpaired electron and 73% of the atoms' spin on two O and one La, it has 2 O at 2.06 Å, where Hg had 2 O at 1.98 Å. At a charge of 0 the defect has the localised electron. 28% of its orbital is on one Hg, with 31% in all on two O and 7% on another Hg nearby. The first Hg's 2 bonds to O, of 2.00 Å, lengthen by 0.17 Å. The angle between those two bonds closes from 162° to 130°.", "By these energies the crystal can't form from O₂ at 1000 K and 1 bar (−1.10 eV for O), so the growth that needs the least of that gas is taken, whether or not it is the best.", "The following capture's numbers are only for information, and aren't settled, since the energy of one of its two charges isn't. At a charge of 0 the defect can capture a hole from the valence-band top, which frees 2.46 eV. The atoms then move, by 8.1 amu^½ Å in mass-weighted distance, and give 0.71 eV to phonons, so the emission peaks at 1.74 eV. Of that relaxation, 0.09 eV is the correction for the cell's size, mostly for the ions' polarisation beyond it. The motion and its forces are only those within the cell. By the forces that set off that motion, the phonons' mean energy is 42 meV, and so the Huang–Rhys factor is 17. That makes the band 0.41 eV wide at half its height in the cold, and 0.50 eV at 300 K. The two states' parabolas cross 1.1 eV up, which is the classical barrier to capture without light. Any error in HSE06's gap passes into these energies.", "Where La has a partly filled d or f shell, its levels are less sure, since r²SCAN misplaces such a shell. That near the valence-band top, and at so high a charge, (+2/+1) may not lie in the gap at all, given the error of the correction for the cell's size.", "These further numbers aren't settled. A state at a charge of −1 isn't counted, since this method can't put a further, loosely held electron on the same footing as the trapped first one. If it is counted, then by r²SCAN's own states, at +2, +1, 0 and −1, without the trapped one, (0/−1) lies 0.16 eV below the conduction-band bottom.", "At a charge of 0 the electron is loosely trapped. In our tests such ones came out up to 1.1 eV deeper than in HSE06, so that charge's energy and levels aren't settled.", "These numbers aren't settled, and are only for information. With the Fermi level at the valence-band top, the formation energy came out at 5.04 eV at a charge of 0. A localised carrier's energy is from an orbital of the distorted cell without it, and moves with its band edge from r²SCAN to HSE06. Counted from the valence-band top, the runs put the level (+1/0) at 2.46 eV.", "The level (+2/+1) lies inside r²SCAN's own valence band, and would leave the gap if it moved with that edge to HSE06's. Only the nearest neighbours are listed, so longer bonds may be left out. HSE06 often makes so wide a gap too narrow, by a few tenths of an eV or, in the widest, by over 2 eV, so levels may lie further from one edge or both than is given, and one just inside the true gap may be missed. The edges' error also passes into the formation energies of charged states, and of those with a shallow or localised carrier."]}, "run_times": {"this_property": ["Our DFT code, r²SCAN single point (4 atoms, 196 k-points): 3 s on 4 vCPUs (AMD EPYC 9R45).", "Our DFT code, HSE06 single point with band energies (4 atoms, 196 k-points, bands at 3 k-points): 15 s on 16 vCPUs (Intel Xeon).", "Our DFT code, r²SCAN single point with band energies (4 atoms, 432 k-points, bands at 4 k-points): 4 s on 4 vCPUs (Intel Xeon 6975P-C).", "Our DFT code, r²SCAN DFPT Γ-point phonons, permittivity and Born charges with their ground state (4 atoms, 338 k-points, further k-points of its own for the field's response): 25 s on 4 vCPUs (Intel Xeon 6975P-C).", "pydefect, finite-size charge corrections, 21 runs: 3 to 5 s each on 4 vCPUs (AMD EPYC), summing to 72 s.", "Its runs, timed or not, include those on the perfect crystal, and any on an element, but not those behind its hull of competing phases."]}}